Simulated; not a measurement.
{"formula": "Ba3Mg7Au4", "space_group": "C2/m", "property": "Mössbauer parameters", "of": {"nucleus": "197Au"}, "method": {"name": "r²SCAN", "program": "dft", "known_error": "Those of linear gold(I) were 11 to 38% too small, and those of square-planar gold(III) up to 1.9 mm/s off, most of all where the measured one is near zero."}, "notes": ["Spin–orbit coupling is left out, which can move the gradients at and beside Au. In our tests it moved some heavy elements' by next to nothing, and Bi's in Bi₂Se₃ by over half.", "The line was fitted to shifts from −1.47 to +2.45 mm/s, so one outside that range may be further off."], "structure": {"cell": {"a": 17.618, "b": 4.632, "c": 10.868, "beta": 124.02}, "sites": [["Ba", "2a", 0, 0, 0], ["Ba", "4i", 0.3043, 0, 0.2919], ["Mg", "2c", 0, 0, 0.5], ["Mg", "4i", 0.1647, 0, 0.4286], ["Mg", "4i", 0.3216, 0, 0.9881], ["Mg", "4i", 0.491, 0, 0.7013], ["Au", "4i", 0.1141, 0, 0.8295], ["Au", "4i", 0.3396, 0, 0.7205]], "relaxed_in": "r²SCAN", "starting_structure": "a calculated one from the Alexandria database"}, "values": {"sites": {"Au1": {"isomer_shift_mm_per_s": null, "quadrupole_splitting_mm_per_s": 2.79, "Vzz_1e21_V_per_m2": 26.1, "asymmetry": 0.19, "Vzz_axis": "at 79° to its shortest bond (to Mg)"}, "Au2": {"isomer_shift_mm_per_s": null, "quadrupole_splitting_mm_per_s": -1.9, "Vzz_1e21_V_per_m2": -17.9, "asymmetry": 0.11, "Vzz_axis": "along c (towards a neighbouring Mg)"}}}, "ground_state": {"method": "r²SCAN", "program": "dft", "energy_above_hull_meV_per_atom": 52, "magnetic_order": "none"}, "notes_on_the_results": {"notes": ["The parameters are for atoms at rest. Velocities are for the γ ray of 77.3 keV. The splitting has the sign of eQVzz, for the ground level's tabulated quadrupole moment Q of +547 mb (Stone, IAEA, INDC(NDS)-0833, 2021). A site's number counts its element's sites in the structure's order.", "At Au1 the isomer shift comes out as +5.83 mm/s.", "At Au2 the isomer shift comes out as +6.00 mm/s.", "By Löwdin's projections in the DFT code, Au1's d orbitals hold 9.78 electrons, and dxy + dx²−y² − (dxz + dyz)/2 − dz² is +0.01, with z along the axis of Vzz; Au2's d orbitals hold 9.78 electrons, and dxy + dx²−y² − (dxz + dyz)/2 − dz² is −0.01, with z along the axis of Vzz. These counts move charge from anions to cations, so they compare only between sites with like neighbours, and to about 0.03 electron. A positive imbalance makes Vzz more positive, but uneven p orbitals, which aren't counted, often outweigh it.", "The isomer shift is against a source in Pt, from the density at the nucleus by a straight line that is fitted to the measured shifts of 12 sites. It misses those by nearly a fifth of their range, so the shift isn't given as a value."]}, "run_times": {"this_property": ["r²SCAN single point with electric field gradients (14 atoms, 576 k-points): 76 s on 16 vCPUs (Intel Xeon).", "r²SCAN single point with electric field gradients on a coarser k-mesh as a check (14 atoms, 288 k-points): 2.5 min on 4 vCPUs (Intel Xeon).", "r²SCAN single point (14 atoms, 288 k-points): 23 s on 16 vCPUs (AMD EPYC).", "Together these used 36 vCPU-minutes."]}}